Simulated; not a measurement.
{"formula": "PdAg2", "space_group": "I4/mmm", "property": "plasma frequency and Fermi velocity", "method": {"name": "r²SCAN", "program": "The DFT code and BoltzTraP2 26.3.1", "known_error": "In our tests on 28 metals, its plasma frequencies missed the measured ones by 13% in the median and were mostly too high, most of all in the magnets Fe and FeSn, at 1.7 and 2.6 times the measured."}, "notes": ["BoltzTraP2 interpolated the bands from 351 irreducible k-points. The sums over the Fermi surface are at 300 K, without spin–orbit coupling. The plasma frequency is Drude's, unscreened. All electrons are taken to have one mean free path λ, which isn't calculated. Correlations that make electrons heavier are left out."], "values": {"plasma_frequency_eV": 7.28, "rms_fermi_velocity_1e5_m_per_s": 9.77, "resistivity_times_mean_free_path_1e-16_ohm_m2": 9.7, "lowest_plasma_frequency_eV": 7.24, "highest_plasma_frequency_eV": 7.3, "resistivity_times_mean_free_path_along_best_axis_1e-16_ohm_m2": 9.04, "resistivity_times_mean_free_path_along_worst_axis_1e-16_ohm_m2": 11.3}, "structure": {"cell": {"a": 2.877, "c": 11.878}, "sites": [["Pd", "2a", 0, 0, 0], ["Ag", "4e", 0, 0, 0.3364]], "relaxed_in": "r²SCAN", "starting_structure": "a calculated one from the Alexandria database"}, "ground_state": {"method": "r²SCAN", "program": "dft", "energy_above_hull_meV_per_atom": 12, "magnetic_order": "none"}, "notes_on_the_results": {"notes": ["The plasma frequency is 7.30 eV in the ab plane and 7.24 along c, with a root mean square of 7.28. On their own k-mesh, these sums have 0.35 states per eV and atom at the Fermi level.", "The resistivity times λ is 9.04 × 10⁻¹⁶ Ω m² in the ab plane and 11.3 along c, with a harmonic mean of 9.70.", "The remaining notes are on the crystal's structure and ground state.", "Another structure of this formula, one from Alexandria in space group C2/m, lies 5 meV per atom below the crystal."]}, "run_times": {"this_property": ["r²SCAN single point with band energies, 3 runs (3 atoms, 1,125 k-points): from 8 s (bands at 157 k-points) to 11 s (bands at 320 k-points) on 4 vCPUs (AMD EPYC), summing to 28 s.", "BoltzTraP2, band interpolation and Boltzmann transport, 2 runs (3 atoms, 4 bands): 8 s (157 irreducible k-points) and 9 s (351 irreducible k-points) on 4 vCPUs (AMD EPYC).", "Together these used 3.0 vCPU-minutes."]}}